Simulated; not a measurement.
{"formula": "Sc4MnPt5", "space_group": "P4/mmm", "property": "magnetocrystalline anisotropy and orbital moments", "method": {"name": "r²SCAN with spin–orbit coupling, in the projected form, by second variation, summed by tetrahedra", "program": "dft", "known_error": "On 20 ferromagnetic metals in our tests, given their measured structures and orders, it had the measured easy direction for 16 and the anisotropy constant within a factor of two for 10, but another order can reverse its sign. r²SCAN has no unique form for spins that can tilt. On 60 random magnets with small cells, in the DFT code but with smearing, older PAW data and coarser k-meshes, the spin–orbit part in its multicollinear form, which we trust less, differed from the projected form's by a median of 21%, and had the other sign for 6. In the projected form, second variation came within 10% of self-consistent runs for 56 of the 58 of those that had both."}, "notes": ["With so heavy an element, second variation can be a third off a self-consistent result.", "The anisotropy is for 0 K, and includes the dipolar energy. We haven't tested the orbital moments against measurements.", "An element's sites are numbered as they come in the structure.", "The remaining notes are on the crystal's structure and ground state.", "r²SCAN can give a metal moments that are too large, or that the real one lacks, and can choose the wrong order."], "caution": "The crystal's structure or ground state is in some doubt; see the notes after the results.", "structure": {"cell": {"a": 3.272, "c": 16.05}, "sites": [["Sc", "2g", 0, 0, 0.1903], ["Sc", "2g", 0, 0, 0.3964], ["Mn", "1a", 0, 0, 0], ["Pt", "1d", 0.5, 0.5, 0.5], ["Pt", "2h", 0.5, 0.5, 0.0925], ["Pt", "2h", 0.5, 0.5, 0.2929]], "relaxed_in": "r²SCAN", "starting_structure": "a calculated one from the Alexandria database"}, "values": {"anisotropy_constant_MJ_per_m3": -1.58, "anisotropy_energy_meV_per_magnetic_atom": -1.7, "easy_plane_at_right_angles_to": "c", "direction_is_clear_of_the_k_point_error": true, "field_that_turns_it_out_of_the_plane_T": 12, "spin_magnetisation_T": 0.32, "orbital_moments_μB": {"spins along c": {"Sc1": -0.008, "Mn": 0.008, "Pt2": 0.035}, "spins along a": {"Sc1": -0.003, "Mn": 0.013, "Pt2": 0.033}}}, "ground_state": {"method": "r²SCAN", "program": "dft", "energy_above_hull_meV_per_atom": 26, "magnetic_order": "ferromagnetic", "kind_of_order_is_decided_in_this_method": false}, "notes_on_the_results": {"notes": ["Spin–orbit coupling is added to the collinear state by second variation. In r²SCAN the spin moments within atomic spheres are Sc1 0.04, Mn 4.20, Pt2 0.17 μB.", "The spins lie in the plane at right angles to c. Along c they cost 1.70 meV per magnetic atom more, so K = −1.58 MJ/m³, to within about 0.07 from the k-points and how they are summed.", "In meV per magnetic atom, the energy along a less that along c is made of −1.46 from spin–orbit coupling in second variation with smearing, −0.08 from removing the smearing and −0.16 from the dipolar fields between the atoms (without a sample's shape). Half the change in each element's spin–orbit energy is Sc +0.01, Mn +0.11, Pt −1.68. That splits what two elements cause together equally between them, and would add up to the first part if second order were exact.", "Orbital moments are means over a site's atoms, projected on orthogonalised (Löwdin) atomic orbitals, in second variation, and positive where parallel to the atom's spin.", "As a magnet it has no easy axis, and so no magnetic hardness.", "The dipolar part is summed over the spin density of the run without spin–orbit coupling. It leaves out each atom's field on itself, taking an atom to be all the points that lie nearest to it.", "In its projected form, r²SCAN sees the spin density only along the direction that is being tested, so a tilt of the spins away from that direction has no exchange field.", "The finest k-mesh has 2,304 points. The directions' energies are summed on it by tetrahedra, which have no smearing but converge more slowly with the k-mesh. The density, the spin and orbital moments and the elements' shares have a Gaussian smearing of 0.1 eV. The PAW data and the cutoff, of 627 eV, are the defaults of the DFT code.", "The remaining notes are on the crystal's structure and ground state.", "The magnetic order is undecided, since the lowest states are too close to rank with confidence."]}, "run_times": {"this_property": ["r²SCAN single point (10 atoms, 288 k-points, spin-polarised): 54 s on 4 vCPUs (Intel Xeon).", "NumPy and SciPy, dipolar sum over the spin density: 12 s on 4 vCPUs (Intel Xeon).", "r²SCAN single point with force-theorem magnetic anisotropy, continued from the converged state (10 atoms, 288 k-points, 2,304-point k-mesh for the non-self-consistent bands, spin-polarised): 6.4 min on 4 vCPUs (Intel Xeon).", "Together these used 30 vCPU-minutes."]}}